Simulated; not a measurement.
{"material": "amorphous Ta₆₄Si₃₀Te₆ oxide", "family": "optical oxide films and glasses", "design": {"base": "Ta", "second": "Si", "second_percent": 30, "third": "Te", "third_percent": 6, "fourth": null, "fourth_percent": 0}, "nominal_atomic_percent": {"O": 69.88, "Si": 9.04, "Ta": 19.28, "Te": 1.81}, "method": "One cell of this glass, which learned potentials quenched from the melt and DFT then relaxed. One cell's values scatter about the glass's. Springs kept the hot anions from pairing. So fast a quench leaves more disorder than a real glass has, and the composition may really crystallise or unmix. VASP then calculated the cells in r²SCAN+rVV10 at one k-point, without spin. A cell counts as relaxed if no force is over 0.15 eV/Å. A learned potential proposes how the ions follow a strain or a field, and directions in which it slides are pinned. That can leave one cell's modulus a fifth too high. The moduli are Voigt's averages, an upper bound. Neighbours are counted within 1.32 times the cation's usual distance to its three nearest anions, and their means are over the cations. The mean bond length averages each kind of bond's median. The formation energy is from the elements' crystals and molecules, whose runs had their own cutoff and k-meshes, with no correction. The electrons' responses are plain r²SCAN's. The spectrum is of independent electrons on a finer mesh, with the empty bands raised by HSE06's shift. Tauc's line is fitted where α is 30,000 to 200,000 per cm, and no gap is given where it ends well below the cells' lowest transitions. The index is at 633 nm, from ε∞ in a finite field, with that spectrum's dispersion.", "check_against_measurements": {"summary": "Against measurements on dense films and bulk glasses of oxides and oxynitrides, this method's mean error, and its root-mean-square error in a change, were: density 1% low and 5% (45 cases); Young's modulus 18% low and 21% (29 cases); index 1% high and 3% (34 cases); dielectric constant κ 3% low and 37% (76 cases); Tauc gap 13% low and 23% (31 cases, and 1 with no value). Over amorphous materials of all sorts, they were 1% high and 2% for 50 bond lengths, and 1% high and 13% for 53 coordination numbers. No formation energy or thermal conductivity was compared.", "properties": {"density": {"bar": "met", "least_change_taken_as_resolved": "12%"}, "Young's modulus": {"bar": "missed, with an error in a change of 21% (23% among films), against a bar of 11% and 64% for predicting no change", "least_change_taken_as_resolved": "26%"}, "refractive index": {"bar": "missed, with an error in a change of 4.1% among films, against a bar of 3.5% and 19% for predicting no change", "least_change_taken_as_resolved": "7%"}, "dielectric constant κ": {"bar": "missed, with an error in a change of 37% (45% among films), against a bar of 15% and 90% for predicting no change", "least_change_taken_as_resolved": "57%"}, "Tauc gap": {"bar": "missed, with an error in a change of 23%, against a bar of 9% and 39% for predicting no change", "least_change_taken_as_resolved": "26%"}, "mean bond length": {"bar": "missed, with an error in a change of 2.7% among films, against a bar of 2% and 22% for predicting no change", "least_change_taken_as_resolved": "4%"}, "mean coordination number": {"bar": "missed, with an error in a change of 13% (15% among films), against a bar of 10% and 69% for predicting no change", "least_change_taken_as_resolved": "17%"}}}, "atoms_in_the_cell": {"O": 67, "Si": 9, "Ta": 18, "Te": 2}, "density_g_per_cm3": 5.816, "youngs_modulus_gpa": 83.418, "mean_coordination": 4.931, "mean_bond_length_angstrom": 1.865, "formation_energy_ev_per_atom": -2.849, "bulk_modulus_gpa": 47.021, "shear_modulus_gpa": 34.633, "failures": [], "structure_from_the_learned_potential": {"cubic_cell_side_angstrom": 11.208, "positions_angstrom": {"O": [[4.029, 8.389, 0.524], [9.434, 1.279, 0.816], [7.559, 0.276, 9.57], [0.181, 5.809, 9.498], [7.474, 10.821, 6.311], [9.115, 6.396, 10.612], [9.816, 3.935, 11.03], [4.038, 8.715, 5.986], [3.899, 9.041, 9.13], [10.61, 6.91, 3.207], [1.798, 4.826, 0.056], [4.763, 4.204, 7.093], [2.743, 2.364, 3.101], [2.167, 9.954, 10.649], [6.44, 7.53, 10.376], [7.106, 5.532, 8.464], [2.399, 7.21, 10.148], [7.766, 2.01, 4.221], [5.452, 3.868, 9.775], [7.55, 10.673, 3.544], [9.439, 8.144, 5.183], [3.88, 0.677, 9.624], [6.644, 4.489, 3.758], [0.061, 8.45, 9.45], [5.867, 6.757, 5.14], [7.207, 2.834, 0.386], [1.39, 4.659, 4.276], [0.695, 8.839, 4.343], [2.916, 4.96, 8.986], [0.203, 4.082, 1.816], [8.053, 3.08, 8.94], [5.832, 1.897, 8.118], [0.415, 6.932, 1.003], [6.762, 8.414, 7.879], [0.991, 1.187, 6.507], [5.419, 6.757, 2.805], [0.129, 8.656, 6.852], [6.401, 8.995, 1.44], [9.23, 1.543, 6.438], [0.987, 9.549, 1.787], [1.078, 5.901, 6.93], [5.479, 10.58, 7.904], [3.593, 1.135, 7.056], [7.002, 3.497, 6.171], [0.211, 1.268, 2.872], [0.674, 11.022, 8.777], [4.931, 9.321, 3.759], [9.577, 10.7, 7.951], [4.326, 6.75, 7.804], [1.032, 1.014, 0.311], [2.221, 3.515, 6.536], [10.191, 1.613, 9.458], [2.775, 7.512, 3.109], [6.651, 5.598, 0.923], [8.059, 6.613, 3.615], [8.575, 8.979, 9.386], [4.285, 5.752, 0.089], [10.902, 2.946, 4.648], [1.795, 2.062, 8.749], [3.314, 6.168, 5.433], [10.115, 10.598, 5.069], [10.835, 3.394, 7.335], [9.422, 6.847, 7.861], [9.939, 5.523, 5.305], [5.181, 2.48, 4.244], [4.882, 0.669, 2.381], [4.678, 3.191, 1.645]], "Si": [[2.237, 2.004, 7.159], [3.071, 8.641, 10.46], [6.566, 6.092, 3.836], [4.342, 2.171, 2.875], [10.741, 9.104, 5.412], [6.645, 3.12, 4.64], [9.498, 6.775, 4.328], [2.885, 5.67, 10.428], [4.71, 0.791, 8.207]], "Ta": [[0.187, 4.411, 5.772], [0.943, 3.139, 3.179], [8.51, 0.425, 5.052], [4.166, 7.516, 4.461], [4.874, 8.48, 7.65], [1.99, 0.531, 9.969], [11.156, 5.368, 0.115], [5.785, 4.033, 0.361], [6.508, 3.709, 8.03], [0.973, 7.949, 2.641], [11.204, 7.089, 8.05], [8.848, 2.468, 10.583], [10.655, 1.523, 7.619], [8.014, 6.953, 9.312], [7.529, 10.311, 8.235], [3.268, 5.192, 7.135], [5.585, 7.278, 0.781], [5.955, 10.309, 2.682]], "Te": [[10.293, 10.037, 9.637], [10.877, 0.176, 1.489]]}}, "structure_relaxed_by_dft": {"cubic_cell_side_angstrom": 11.136, "positions_angstrom": {"O": [[3.983, 8.364, 0.469], [9.323, 1.203, 0.837], [7.643, 0.384, 9.563], [0.139, 5.735, 9.424], [7.442, 10.78, 6.304], [9.031, 6.34, 10.532], [9.691, 3.828, 10.947], [4.04, 8.673, 5.961], [3.739, 9.013, 8.99], [10.634, 6.793, 3.272], [1.717, 4.772, 0.069], [4.729, 4.134, 7.021], [2.683, 2.288, 3.083], [2.104, 9.925, 10.611], [6.336, 7.508, 10.223], [7.069, 5.538, 8.332], [2.323, 7.16, 10.067], [7.726, 1.987, 4.142], [5.42, 3.881, 9.657], [7.557, 10.563, 3.547], [9.427, 8.117, 5.172], [3.862, 0.74, 9.641], [6.649, 4.461, 3.646], [0.07, 8.404, 9.442], [5.854, 6.688, 5.092], [7.085, 2.766, 0.361], [1.36, 4.61, 4.251], [0.759, 8.784, 4.307], [2.888, 4.901, 8.931], [0.108, 4.037, 1.823], [8.036, 3.082, 8.843], [5.851, 1.872, 8.072], [0.332, 6.871, 0.999], [6.786, 8.398, 7.793], [1.002, 1.15, 6.437], [5.408, 6.726, 2.753], [0.213, 8.63, 6.834], [6.384, 8.945, 1.379], [9.154, 1.564, 6.43], [0.97, 9.466, 1.76], [1.096, 5.856, 6.881], [5.471, 10.514, 7.982], [3.593, 1.109, 7.042], [6.975, 3.499, 6.076], [0.111, 1.219, 2.916], [0.709, 10.955, 8.718], [4.953, 9.256, 3.735], [9.553, 10.61, 7.899], [4.325, 6.694, 7.77], [0.97, 1.025, 0.385], [2.204, 3.482, 6.467], [10.162, 1.561, 9.427], [2.809, 7.421, 3.032], [6.621, 5.578, 0.851], [8.048, 6.615, 3.565], [8.526, 8.969, 9.396], [4.212, 5.714, 0.1], [10.774, 2.918, 4.639], [1.771, 2.067, 8.686], [3.302, 6.142, 5.396], [10.118, 10.557, 5.076], [10.788, 3.363, 7.331], [9.388, 6.877, 7.804], [9.811, 5.478, 5.345], [5.127, 2.5, 4.197], [4.857, 0.666, 2.355], [4.584, 3.174, 1.602]], "Si": [[2.233, 1.977, 7.1], [2.987, 8.604, 10.36], [6.562, 6.061, 3.768], [4.283, 2.151, 2.837], [10.744, 9.064, 5.394], [6.615, 3.106, 4.551], [9.46, 6.732, 4.341], [2.805, 5.617, 10.369], [4.693, 0.81, 8.219]], "Ta": [[0.162, 4.375, 5.765], [0.889, 3.089, 3.165], [8.502, 0.441, 5.027], [4.172, 7.478, 4.413], [4.867, 8.429, 7.615], [1.962, 0.584, 9.969], [10.98, 5.287, 0.121], [5.707, 4.029, 0.326], [6.491, 3.707, 7.934], [0.995, 7.859, 2.616], [0.045, 7.055, 8.033], [8.706, 2.338, 10.491], [10.611, 1.478, 7.587], [7.961, 6.947, 9.209], [7.503, 10.302, 8.22], [3.244, 5.151, 7.077], [5.533, 7.255, 0.739], [5.967, 10.257, 2.648]], "Te": [[10.265, 9.998, 9.604], [10.753, 0.119, 1.533]]}}, "run_times": ["melt and quench on the learned potential PET-MAD-S 1.6 (with VASP's single points, to correct its pressure), 6 runs (96 to 103 atoms): 5,785 to 8,170 s each on 4 vCPUs (Intel Xeon).", "r²SCAN+rVV10 relaxation in VASP, 6 runs (96 to 103 atoms): 540 to 1,707 s each on 16 vCPUs (AMD EPYC, Intel Xeon).", "r²SCAN response to a field in VASP, 4 runs (96 to 103 atoms): 1,344 to 3,962 s each on 16 vCPUs (AMD EPYC, Intel Xeon).", "r²SCAN+rVV10 force constants in VASP, 4 runs (96 to 103 atoms): 528 to 2,873 s each on 16 vCPUs (AMD EPYC, Intel Xeon).", "r²SCAN+rVV10 elastic constants in VASP, 6 runs (96 to 103 atoms): 804 to 1,997 s each on 16 vCPUs (AMD EPYC, Intel Xeon).", "HSE06 levels in VASP, 4 runs (96 to 103 atoms): 237 to 448 s each on 16 vCPUs (AMD EPYC).", "r²SCAN optical spectrum in VASP, 4 runs (96 to 103 atoms): 772 to 1,181 s each on 16 vCPUs (AMD EPYC, Intel Xeon).", "r²SCAN response to a field in VASP (again, by damped steps, as the Born charges had missed their sum rule) (96 atoms): 2,239 s on 16 vCPUs (Intel Xeon)."]}